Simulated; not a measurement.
{"formula": "Sr2Pt(OH)8", "space_group": "P2_1/c", "property": "elastic stiffness", "method": {"name": "r²SCAN, from the stresses under strains of about 1% with the atoms relaxed, at 0 K", "program": "dft", "known_error": "In our tests of r²SCAN on semiconductors and insulators without moments, the bulk modulus was typically 6% from the measured one (167 crystals), and the shear modulus 4%, mostly too high (57)."}, "notes": ["The constants are the independent ones, in Voigt's notation, with x along a and y in the plane of a and b.", "The first three moduli are a polycrystal's, as Hill's means of Reuss's and Voigt's bounds, and they give the sound speeds and the Debye temperature. The hydrostatic bulk modulus is a single crystal's, in the limit of zero pressure. The minimum conductivity is Cahill's estimate of what vibrations alone would carry in the same solid fully disordered, at high temperature, and isn't the crystal's.", "An elastically stable crystal can still have unstable vibrations.", "The values leave out spin–orbit coupling.", "The remaining notes are on the crystal's structure and ground state.", "In our tests on compounds of Rh, Ir, Pd, Pt or Au with oxygen or a halogen, the gap in r²SCAN was typically 30 to 50% narrower than HSE06's, which may itself be too wide."], "structure": {"cell": {"a": 5.973, "b": 11.013, "c": 5.987, "beta": 113.07}, "sites": [["Sr", "4e", 0.2726, 0.1277, 0.6049], ["Pt", "2a", 0, 0, 0], ["O", "4e", 0.0173, 0.1691, 0.8747], ["O", "4e", 0.118, 0.5616, 0.2478], ["O", "4e", 0.3471, 0.0263, 0.2354], ["O", "4e", 0.4423, 0.7298, 0.4725], ["H", "4e", 0.1471, 0.6924, 0.734], ["H", "4e", 0.2398, 0.6253, 0.3354], ["H", "4e", 0.3643, 0.7396, 0.0751], ["H", "4e", 0.4106, 0.0872, 0.1586]], "relaxed_in": "r²SCAN", "starting_structure": "a calculated one from the Materials Project"}, "values": {"bulk_modulus_GPa": 59.3, "shear_modulus_GPa": 30.7, "young_modulus_GPa": 78.7, "poisson_ratio": 0.28, "elastically_stable": true, "elastic_constants_GPa": {"C11": 98.6, "C12": 37.0, "C13": 38.5, "C22": 99.0, "C23": 44.1, "C33": 99.7, "C44": 34.8, "C55": 29.3, "C66": 31.4, "C15": 2.4, "C25": 2.5, "C35": 6.8, "C46": 2.5}, "density_g_per_cm3": 4.64, "hydrostatic_bulk_modulus_GPa": 59.1, "bulk_modulus_bounds_GPa": [59.1, 59.6], "shear_modulus_bounds_GPa": [30.5, 30.9], "universal_anisotropy_index": 0.08, "bulk_over_shear_modulus": 1.93, "young_moduli_along_x_y_z_GPa": [78.7, 74.7, 73.4], "linear_compressibilities_along_x_y_z_per_TPa": [6.02, 5.49, 5.43], "longitudinal_sound_speed_km_per_s": 4.65, "transverse_sound_speed_km_per_s": 2.57, "mean_sound_speed_km_per_s": 2.87, "debye_temperature_K": 403, "minimum_lattice_thermal_conductivity_W_per_m_K": 1.2}, "ground_state": {"method": "r²SCAN", "program": "dft", "energy_above_hull_meV_per_atom": 0, "magnetic_order": "none"}, "run_times": {"this_property": ["r²SCAN relaxation in a fixed cell for the elastic constants, 9 runs (38 atoms, 48 k-points): from 14 s (2 steps) to 27 s (5 steps) on 16 vCPUs (AMD EPYC), summing to 3.3 min."]}}